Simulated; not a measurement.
{"formula": "PbSnF4", "space_group": "P4/nmm", "property": "band gap", "method": {"name": "HSE06, without phonons or spin–orbit coupling, but for the values that name the coupling", "program": "dft", "known_error": "In our tests on ten ionic halides to which it gave 4 to 6 eV, HSE06 was 1.1 to 2.6 eV narrower than the measured band gap."}, "notes": ["HSE06's band edges were sought on its k-mesh, at points where the ground state's bands lie at or near their edges, and where its own levels pointed to a narrower gap. So a place that symmetry doesn't fix is usually taken from those bands, and is only rough.", "The change that spin–orbit coupling makes to the gap is from HSE06 made self-consistent with it.", "In our tests on five halides of Tl or Pb, HSE06's gap with the coupling was 0.4 to 1.0 eV narrower than the measured one.", "Coordinates of k are in the reciprocal axes of the conventional cell."], "structure": {"origin_choice": 2, "cell": {"a": 4.263, "c": 10.314}, "sites": [["Pb", "2c", 0.25, 0.25, 0.125], ["Sn", "2c", 0.25, 0.25, 0.6267], ["F", "2a", 0.75, 0.25, 0], ["F", "2c", 0.25, 0.25, 0.829], ["F", "4f", 0.75, 0.25, 0.3078]], "relaxed_in": "r²SCAN+rVV10", "starting_structure": "a calculated one from the Materials Project"}, "values": {"band_gap_eV": 4.24, "gap_type": "indirect", "valence_top_at": "near k = (0.24, 0.24, 0.44)", "conduction_bottom_at": "M", "least_direct_gap_eV": 4.38, "least_direct_gap_at": "M", "band_gap_with_spin_orbit_eV": 4.13, "least_direct_gap_with_spin_orbit_eV": 4.24}, "measured": ["Measured on PbSnF4 (fluorite, Fm-3m): band gap 3.5 eV (quenched to room temperature)."], "ground_state": {"method": "r²SCAN+rVV10", "program": "dft", "energy_above_hull_meV_per_atom": 0, "band_gap_eV": 3.63, "band_gap_with_spin_orbit_eV": 3.37, "magnetic_order": "none"}, "run_times": {"this_property": ["HSE06 single point with band energies, 2 runs (12 atoms, bands at 4 k-points): 10 s (18 k-points) and 14 s (36 k-points) on 16 vCPUs (AMD EPYC).", "HSE06+SOC single point with band energies (12 atoms, 18 k-points, bands at 4 k-points): 85 s on 16 vCPUs (AMD EPYC).", "Together these used 29 vCPU-minutes."]}}